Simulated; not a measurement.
{"material": "Pbcn Mo₂C(010) on Fm-3m Al(110)", "family": "joints between two conductors", "design": {"substrate": "Al", "film": "Mo2C", "fit": 1}, "method": "One abrupt interface between two stoichiometric slabs in vacuum, at 0 K, with the film strained to the substrate. Indices are on the axes of each space group's standard setting. Each crystal was relaxed beforehand in r²SCAN+rVV10 in VASP. The learned potential PET-MAD ranked its faces and endings, and with D3 chose the arrangement, and but for magnetic metals and some other magnets set the film's thinning and inner displacements and each slab's far face, which DFT holds as they are. r²SCAN+rVV10 in our DFT code (PAW, 480 eV, dipole correction) relaxed up to 6 Å on each side of the interface, and the same atoms of each slab alone, for up to three pairs of endings. The values are those of the pair with the highest work of separation less the cost of its two cuts, which is the potential's less what the bare slabs gain in DFT.", "check_against_measurements": {"summary": "The works were compared with published values for 30 pairs. The 6 pairs of solid elements, whose values rest on estimated surface energies, were 0.27 J/m² off (root mean square), but the 24 of a metal on a carbide, nitride or boride, mostly measured as liquid drops and then raised by 28% (the median by which the solid metals' calculated surface energies exceed their liquids' measured surface tensions), were 1.3 J/m² too high on average, and their differences hardly beat predicting none (1.15 against 1.26 J/m²). The work functions of 41 faces, nearly all of elements, were 0.31 eV off, and 0.11 eV too low on average. Works between other compounds, and the distance, are unchecked. About a fifth of the library was added after this comparison: most of its magnets, ordered alloys and semimetals, every crystal of over 24 atoms, and those with Pr, Nd or a noble gas.", "properties": {"work of separation": {"bar": "missed, with an error in a change of 1.18 J/m², against a bar of 0.45 and 1.44 for predicting no change", "least_change_taken_as_resolved": "1.45 J/m²"}, "contact potential": {"bar": "missed, with an error in a change of 0.41 eV, against a bar of 0.30 and 0.82 for predicting no change", "least_change_taken_as_resolved": "0.45 eV"}}}, "warnings": ["Nothing tests how far the two crystals would react in time, or whether this interface could be grown. Other faces, endings or oxygen contents can give very different values."], "caution": "Some of these results are doubtful; see the notes after them.", "substrate": {"formula": "Al", "space_group": "Fm-3m", "lattice_lengths_A": [3.978, 3.978, 3.978], "face": "(110)", "cells_in_the_ending": 1, "outer_planes_before_relaxing": "Al, Al at 1.4 Å, Al at 2.8 Å", "bare_work_function_eV": 4.2}, "film": {"formula": "Mo2C", "space_group": "Pbcn", "lattice_lengths_A": [4.721, 6.046, 5.207], "face": "(010)", "cells_in_the_ending": 1, "outer_planes_before_relaxing": "Mo₂C, Mo₂C at 1.5 Å", "on_the_relaxed_bare_face": "each element's outermost atom lies at a depth of 0.0 Å for C and 0.2 Å for Mo", "note": "The lattice lengths are the unstrained crystal's, and the bare levels the strained film's.", "bare_work_function_eV": 4.45}, "fit": "4 cells of Mo₂C(010) on 9 of Al(110), with [100] along [3-3-2], in 100.7 Å² and 177 atoms; the film is strained by +4.4% and −1.9% in the plane and −1.0% along its normal", "values": {"work_of_separation_J_per_m2": 3.77, "shortest_distance_across_A": 1.96, "contact_potential_eV": 0.24}, "standard_errors": {}, "definitions": {"work_of_separation_J_per_m2": "The energy to part the interface into two relaxed slabs, with the film still strained.", "shortest_distance_across_A": "The shortest distance between an atom of the substrate and one of the film.", "contact_potential_eV": "The film's work function less the substrate's, on the bare faces that join."}, "search": ["the learned potential PET-MAD, with D3's dispersion, relaxed 32 placings of 2 pairs of endings, and has a work of separation of 3.94 J/m² for this one", "Mo₂C ends, before relaxing and in one cell of its face, in Mo₂C, Mo₂C at 1.5 Å"], "other_endings": ["in the same DFT with Mo₂C ending in another arrangement of the same planes, which ranks 0.19 J/m² behind: contact potential +0.05 eV and work of separation 3.48 J/m², with a bare work function of 4.25 eV for Mo₂C and C–Al nearest across (its joined cell's furthest atom, of Al, moved 2.19 Å; less sure, for a rearranged joined cell)"], "bonding": "shortest distance across 1.96 Å (C–Al, the film's atom first); contacts within 1.17 times their covalent radii and 0.7 Å of both atoms' shortest: C–Al 7.9 per nm² at 1.96–2.10 Å, Mo–Al 14.9 per nm² at 2.60–3.17 Å", "structure": {"cell_A": [[8.438, 3.978, 0.0], [-8.438, 7.956, 0.0], [0.0, 0.0, 38.4]], "symbols": "Al Al Al Al Al Al Al Al Al Al Al Al Al Al Al Al Al Al Al Al Al Al Al Al Al Al Al Al Al Al Al Al Al Al Al Al Al Al Al Al Al Al Al Al Al Al Al Al Al Al Al Al Al Al Al Al Al Al Al Al Al Al Al Al Al Al Al Al Al Al Al Al Al Al Al Al Al Al Al Al Al Mo Mo C C Mo Mo Mo Mo C C Mo Mo Mo Mo C C Mo Mo Mo Mo C C Mo Mo Mo Mo C C Mo Mo Mo Mo C C Mo Mo Mo Mo C C Mo Mo Mo Mo C C Mo Mo Mo Mo C C Mo Mo Mo Mo C C Mo Mo Mo Mo C C Mo Mo Mo Mo C C Mo Mo Mo Mo C C Mo Mo Mo Mo C C Mo Mo Mo Mo C C Mo Mo Mo Mo C C Mo Mo", "substrate_atoms": 81, "positions_from_the_learned_potential_A": [[-5.63, 7.96, 7.48], [-4.22, 9.94, 8.8], [2.81, 3.98, 10.27], [-4.22, 9.94, 11.64], [-5.63, 7.96, 13.08], [4.2, 2.02, 14.43], [-5.82, 7.89, 15.73], [3.8, 2.02, 17.1], [1.41, 1.64, 19.35], [-2.81, 3.98, 7.48], [-1.41, 5.97, 8.8], [-2.81, 7.95, 10.27], [-1.41, 5.96, 11.64], [-2.81, 3.98, 13.08], [-1.46, 5.93, 14.57], [-2.72, 3.8, 16.16], [-2.18, 6.06, 17.38], [-4.85, 4.59, 19.1], [-2.81, 7.96, 7.48], [-1.41, 9.94, 8.8], [5.63, 3.98, 10.27], [-1.41, 9.94, 11.64], [-2.81, 7.96, 13.08], [-1.46, 10.01, 14.45], [-3.03, 8.03, 15.85], [-1.69, 9.54, 17.68], [-3.85, 9.06, 19.32], [-0.0, 0.0, 7.48], [1.41, 1.99, 8.8], [0.0, 3.98, 10.27], [1.41, 1.99, 11.64], [0.0, 0.0, 13.08], [1.4, 2.03, 14.33], [0.01, 11.2, 16.39], [0.99, 1.67, 16.83], [0.34, 11.13, 19.16], [-0.0, 3.98, 7.48], [1.41, 5.97, 8.8], [0.0, 7.95, 10.27], [1.41, 5.96, 11.64], [0.0, 3.98, 13.08], [1.4, 6.03, 14.43], [0.0, 3.95, 15.92], [1.06, 6.16, 17.01], [-1.66, 4.1, 19.16], [-0.0, 7.96, 7.48], [1.41, 9.94, 8.8], [0.0, 11.93, 10.27], [1.41, 9.94, 11.64], [0.0, 7.96, 13.08], [1.38, 9.86, 14.47], [-0.29, 8.05, 15.85], [1.21, 8.99, 17.85], [-0.55, 6.98, 19.15], [2.81, 3.98, 7.48], [4.22, 5.97, 8.8], [2.81, 7.95, 10.27], [4.22, 5.96, 11.64], [2.81, 3.98, 13.08], [4.28, 6.01, 14.51], [2.9, 4.1, 15.75], [4.19, 5.89, 17.47], [1.84, 3.89, 18.1], [2.81, 7.96, 7.48], [-4.22, 5.97, 8.8], [-5.62, 7.95, 10.27], [-4.22, 5.96, 11.64], [2.81, 7.96, 13.08], [-4.21, 5.9, 14.53], [2.98, 8.03, 16.07], [-4.74, 6.94, 17.9], [2.36, 6.19, 19.31], [5.63, 3.98, 7.48], [-1.41, 1.99, 8.8], [-2.81, 3.98, 10.27], [-1.41, 1.99, 11.64], [5.63, 3.98, 13.08], [-1.37, 1.86, 14.66], [5.7, 3.85, 16.16], [-1.55, 1.77, 17.76], [5.59, 3.73, 19.11], [-2.11, 3.93, 30.67], [-4.56, 4.91, 30.67], [-4.39, 6.91, 30.92], [-1.22, 5.41, 29.42], [-2.97, 6.54, 29.33], [-5.8, 7.26, 29.33], [-4.73, 4.78, 27.9], [-1.94, 4.06, 27.9], [-2.28, 7.9, 27.84], [-3.33, 4.42, 26.36], [-5.83, 7.27, 26.37], [-2.94, 6.53, 26.37], [-1.89, 4.04, 24.9], [-4.77, 4.8, 24.9], [-4.37, 6.9, 24.89], [-1.26, 5.4, 23.43], [-3.04, 6.51, 23.28], [-5.77, 7.28, 23.35], [-4.69, 4.79, 21.96], [-1.96, 4.03, 21.98], [-2.29, 7.87, 21.82], [-3.3, 4.4, 20.37], [-5.68, 7.26, 20.45], [-3.07, 6.52, 20.28], [0.0, 10.89, 30.67], [5.99, 3.92, 30.67], [6.16, 5.91, 30.92], [0.89, 0.44, 29.42], [-0.86, 1.57, 29.33], [4.74, 6.27, 29.33], [5.82, 3.79, 27.9], [0.17, 11.02, 27.9], [-0.17, 2.93, 27.84], [7.21, 3.42, 26.36], [4.72, 6.28, 26.37], [-0.83, 1.56, 26.37], [0.22, 10.99, 24.9], [5.77, 3.8, 24.9], [6.15, 5.91, 24.89], [0.87, 0.42, 23.46], [-0.92, 1.53, 23.34], [4.81, 6.3, 23.29], [5.82, 3.78, 21.99], [0.15, 11.0, 22.0], [-0.18, 2.9, 21.9], [7.2, 3.42, 20.42], [4.85, 6.26, 20.3], [-0.99, 1.54, 20.43], [2.11, 5.92, 30.67], [-0.34, 6.9, 30.67], [-0.17, 8.9, 30.92], [3.0, 7.4, 29.42], [1.25, 8.53, 29.33], [-1.58, 9.25, 29.33], [-0.51, 6.77, 27.9], [2.28, 6.05, 27.9], [1.94, 9.89, 27.84], [0.89, 6.41, 26.36], [-1.61, 9.26, 26.37], [1.28, 8.52, 26.37], [2.33, 6.04, 24.89], [-0.55, 6.77, 24.89], [-0.18, 8.88, 24.9], [3.03, 7.42, 23.43], [1.22, 8.52, 23.35], [-1.53, 9.27, 23.32], [-0.53, 6.8, 22.03], [2.28, 6.05, 22.04], [1.96, 9.9, 21.88], [0.82, 6.38, 20.52], [-1.47, 9.28, 20.41], [1.17, 8.54, 20.47], [-4.21, 8.9, 30.67], [1.77, 1.93, 30.67], [1.94, 3.92, 30.92], [5.1, 2.43, 29.42], [3.36, 3.56, 29.33], [0.53, 4.28, 29.33], [1.6, 1.8, 27.9], [-4.05, 9.03, 27.9], [4.05, 4.91, 27.84], [3.0, 1.43, 26.36], [0.5, 4.29, 26.37], [3.39, 3.55, 26.37], [-3.99, 9.01, 24.9], [1.55, 1.81, 24.91], [1.95, 3.93, 24.9], [5.12, 2.44, 23.45], [3.31, 3.56, 23.33], [0.55, 4.3, 23.36], [1.61, 1.82, 22.08], [-4.04, 9.0, 22.04], [4.06, 4.94, 21.84], [2.99, 1.43, 20.53], [0.65, 4.27, 20.51], [3.23, 3.55, 20.46]], "relaxed_positions_A": [[-5.63, 7.96, 7.48], [-4.22, 9.94, 8.8], [2.81, 3.98, 10.27], [-4.22, 9.94, 11.64], [-5.63, 7.96, 13.08], [4.19, 2.03, 14.51], [-5.81, 7.87, 15.79], [3.75, 1.99, 17.22], [1.42, 1.55, 19.46], [-2.81, 3.98, 7.48], [-1.41, 5.97, 8.8], [-2.81, 7.95, 10.27], [-1.41, 5.96, 11.64], [-2.81, 3.98, 13.08], [-1.45, 5.92, 14.65], [-2.76, 3.81, 16.22], [-2.13, 6.08, 17.43], [-4.87, 4.57, 19.27], [-2.81, 7.96, 7.48], [-1.41, 9.94, 8.8], [5.63, 3.98, 10.27], [-1.41, 9.94, 11.64], [-2.81, 7.96, 13.08], [-1.46, 10.01, 14.52], [-3.03, 8.03, 15.89], [-1.71, 9.37, 17.83], [-3.85, 9.04, 19.47], [-0.0, 0.0, 7.48], [1.41, 1.99, 8.8], [0.0, 3.98, 10.27], [1.41, 1.99, 11.64], [0.0, 0.0, 13.08], [1.4, 2.04, 14.4], [0.03, 11.05, 16.55], [0.93, 1.61, 16.9], [0.36, 11.05, 19.3], [-0.0, 3.98, 7.48], [1.41, 5.97, 8.8], [0.0, 7.95, 10.27], [1.41, 5.96, 11.64], [0.0, 3.98, 13.08], [1.39, 6.04, 14.5], [-0.04, 3.95, 16.01], [1.12, 6.15, 17.11], [-1.62, 4.08, 19.28], [-0.0, 7.96, 7.48], [1.41, 9.94, 8.8], [0.0, 11.93, 10.27], [1.41, 9.94, 11.64], [0.0, 7.96, 13.08], [1.38, 9.86, 14.51], [-0.23, 8.07, 15.91], [1.19, 8.88, 18.03], [-0.56, 6.9, 19.3], [2.81, 3.98, 7.48], [4.22, 5.97, 8.8], [2.81, 7.95, 10.27], [4.22, 5.96, 11.64], [2.81, 3.98, 13.08], [4.27, 6.0, 14.61], [2.83, 4.09, 15.85], [4.15, 5.89, 17.55], [1.73, 3.82, 18.23], [2.81, 7.96, 7.48], [-4.22, 5.97, 8.8], [-5.62, 7.95, 10.27], [-4.22, 5.96, 11.64], [2.81, 7.96, 13.08], [-4.2, 5.87, 14.61], [2.93, 8.05, 16.14], [-4.7, 6.95, 18.01], [2.37, 6.13, 19.45], [5.63, 3.98, 7.48], [-1.41, 1.99, 8.8], [-2.81, 3.98, 10.27], [-1.41, 1.99, 11.64], [5.63, 3.98, 13.08], [-1.36, 1.79, 14.84], [5.7, 3.78, 16.3], [-1.59, 1.78, 17.89], [5.59, 3.69, 19.23], [-2.1, 3.87, 30.86], [-4.56, 4.85, 30.86], [-4.39, 6.85, 31.1], [-1.22, 5.35, 29.6], [-2.97, 6.48, 29.51], [-5.8, 7.2, 29.52], [-4.73, 4.72, 28.09], [-1.94, 4.0, 28.08], [-2.28, 7.84, 28.03], [-3.33, 4.36, 26.54], [-5.83, 7.21, 26.55], [-2.94, 6.47, 26.55], [-1.89, 4.0, 25.08], [-4.77, 4.72, 25.08], [-4.38, 6.84, 25.09], [-1.25, 5.34, 23.57], [-3.03, 6.46, 23.49], [-5.77, 7.19, 23.53], [-4.67, 4.71, 22.1], [-1.97, 3.98, 22.1], [-2.3, 7.81, 22.02], [-3.28, 4.34, 20.46], [-5.7, 7.18, 20.57], [-3.03, 6.49, 20.44], [0.0, 10.83, 30.86], [5.99, 3.86, 30.86], [6.16, 5.85, 31.1], [0.89, 0.38, 29.6], [-0.86, 1.51, 29.51], [4.74, 6.21, 29.52], [5.82, 3.73, 28.09], [0.17, 10.96, 28.08], [-0.17, 2.86, 28.03], [7.21, 3.36, 26.54], [4.72, 6.22, 26.55], [-0.83, 1.5, 26.55], [0.21, 10.95, 25.08], [5.77, 3.72, 25.07], [6.15, 5.85, 25.08], [0.88, 0.37, 23.6], [-0.91, 1.49, 23.52], [4.8, 6.21, 23.49], [5.83, 3.71, 22.1], [0.15, 10.95, 22.14], [-0.19, 2.83, 22.06], [7.21, 3.36, 20.51], [4.81, 6.18, 20.44], [-0.96, 1.49, 20.57], [2.11, 5.86, 30.86], [-0.34, 6.84, 30.86], [-0.17, 8.83, 31.1], [3.0, 7.34, 29.6], [1.25, 8.47, 29.51], [-1.58, 9.19, 29.52], [-0.51, 6.71, 28.09], [2.28, 5.99, 28.08], [1.94, 9.83, 28.03], [0.89, 6.34, 26.54], [-1.61, 9.2, 26.55], [1.28, 8.46, 26.55], [2.33, 5.99, 25.06], [-0.55, 6.7, 25.06], [-0.17, 8.83, 25.08], [3.03, 7.36, 23.58], [1.24, 8.49, 23.54], [-1.54, 9.19, 23.51], [-0.52, 6.71, 22.16], [2.28, 6.0, 22.18], [1.96, 9.85, 22.05], [0.83, 6.32, 20.65], [-1.5, 9.2, 20.57], [1.21, 8.48, 20.64], [-4.21, 8.84, 30.86], [1.77, 1.87, 30.86], [1.94, 3.86, 31.1], [5.1, 2.37, 29.6], [3.36, 3.5, 29.51], [0.53, 4.22, 29.52], [1.6, 1.74, 28.09], [-4.05, 8.97, 28.08], [4.05, 4.85, 28.03], [3.0, 1.37, 26.54], [0.5, 4.23, 26.55], [3.39, 3.49, 26.55], [-4.0, 8.97, 25.07], [1.55, 1.74, 25.08], [1.95, 3.86, 25.08], [5.12, 2.37, 23.58], [3.33, 3.52, 23.51], [0.54, 4.2, 23.54], [1.61, 1.74, 22.2], [-4.05, 8.96, 22.17], [4.07, 4.88, 22.0], [2.99, 1.37, 20.64], [0.64, 4.2, 20.67], [3.26, 3.5, 20.59]], "largest_force_eV_per_A": 0.01}, "notes_on_the_results": {"warnings": ["The joined cell has rearranged, moving an atom of Al in Al by 2.2 Å, and another search could end elsewhere."]}, "run_times": ["structure search with the learned potential PET-MAD and D3 (177 atoms): 618 s on 16 vCPUs (AMD EPYC).", "r²SCAN+rVV10 relaxation of a slab in our DFT code, 5 runs (81 to 177 atoms): 34 to 910 s each on 16 vCPUs (AMD EPYC).", "r²SCAN+rVV10 single point of a slab in our DFT code, 5 runs (81 to 177 atoms): 37 to 341 s each on 16 vCPUs (AMD EPYC)."]}